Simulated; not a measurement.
{"formula": "Ca3ZrRh4", "space_group": "P4/mmm", "property": "Bader charges", "method": {"name": "r²SCAN, with Bader's analysis of the density", "program": "our DFT code", "known_error": "In our tests on over 100 crystals, our DFT code's and VASP's mean charges of an element differed by 0.01 e in the median, and by about 0.3 e at most, in perchlorates, where our DFT code's match a calculation with all the electrons."}, "notes": ["Sites are numbered by element in the order of the structure's list, and are given only where an element's atoms differ by 0.05 e or more.", "A Bader charge is not an oxidation state: in a salt it's usually smaller, and in an alloy it also counts how the atoms share the space.", "Our own script averages the atoms' charges, and gives any maximum of the density on a bond between two like atoms of a non-metal or metalloid to those atoms.", "Electrons between the atoms, as in an electride, count as an atom's unless the density has a maximum there."], "structure": {"cell": {"a": 3.323, "c": 13.844}, "sites": [["Ca", "1a", 0, 0, 0], ["Ca", "2g", 0, 0, 0.2499], ["Zr", "1b", 0, 0, 0.5], ["Rh", "2h", 0.5, 0.5, 0.1266], ["Rh", "2h", 0.5, 0.5, 0.3933]], "relaxed_in": "r²SCAN", "starting_structure": "a calculated one from the Alexandria database"}, "values": {"mean_charges_e": {"Ca": 1.26, "Zr": 1.65, "Rh": -1.36}, "charges_of_unlike_sites_e": {"Rh1": -1.33, "Rh2": -1.39}, "mean_basin_volumes_Å3": {"Ca": 12.6, "Zr": 13.2, "Rh": 25.4}}, "ground_state": {"method": "r²SCAN", "program": "our DFT code", "energy_above_hull_meV_per_atom": 59, "magnetic_order": "none"}, "run_times": {"this_property": ["Our DFT code, r²SCAN single point with Bader charges (8 atoms, 576 k-points): 17 s on 4 vCPUs (AMD EPYC)."]}}